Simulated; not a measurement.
{"formula": "BaAl4O7", "space_group": "Pnma", "property": "point defect", "of": {"defect": "interstitial Ba"}, "method": {"name": "r²SCAN supercell at one k-point, searched from several starting structures in PBEsol, relaxed in VASP, given its energies by single points in our DFT code, corrected for its size, and set against HSE06's band edges", "program": "VASP 6.6.1 for the supercells' structures, with our DFT code for their energies, our DFT code for the band edges and the permittivity, and pydefect 0.10.1 for the correction", "known_error": "This sort of defect wasn't checked systematically, but donors' levels deeper than 0.1 eV were 0.4 eV from measured ones on average, and anion vacancies' 0.6 eV; formation energies were 0.5 eV off for Schottky and Frenkel pairs, nearly all in halides, and a like calculation of neutral oxygen vacancies was 0.8 eV off. All those tests but the oxygen vacancies' had VASP's energies for the supercells, and not our DFT code's. The cells weren't relaxed again in our DFT code, which would usually change the energies only slightly. A capture's relaxation and emission peak are more sensitive to that."}, "notes": ["Charges from +2 to 0 were calculated, in a supercell of 96 atoms whose images lie 9.8 Å apart. There, at one mean-value k-point, away from Γ, VASP relaxed eight defect structures with PBEsol, and then, with r²SCAN, the best at each charge that the defect held. A relaxation stops, often at its first step in the second functional, once it is predicted to gain under 4 meV more in the first or 8 meV in the second, and that gain is counted. One that runs out of steps may have up to 50 meV left. The size correction (after Kumagai and Oba) uses a static permittivity of 8.6 to 16.8 by axis.", "Only its likeliest places were calculated, so a lower one may have been missed. Only the nearest neighbours are listed, so longer bonds may be left out. HSE06 often makes so wide a gap too narrow, by a few tenths of an eV or, in the widest, by over 2 eV, so levels may lie further from one edge or both than is given, and one just inside the true gap may be missed. The edges' error also passes into the formation energies of charged states, and of those with a shallow or localised carrier.", "The remaining notes are on the crystal's structure and ground state.", "The gap in r²SCAN is typically 20 to 30% too narrow, by our tests."], "caution": "Some of these results are doubtful; see the notes after them.", "values": {"host_band_gap_eV": 6.03, "stable_charges": [2, 1, 0], "further_charges_may_be_stable": true, "transition_levels": [{"charges": "+2/+1", "above_valence_band_eV": 5.27, "below_conduction_band_eV": 0.76}, {"charges": "+1/0", "above_valence_band_eV": null, "below_conduction_band_eV": null}], "formation_energy_with_fermi_level_at_valence_band_top_eV": {"+2": -5.5, "+1": -0.23, "0": null}, "formation_energy_with_fermi_level_in_mid_gap_eV": 0.53, "growth_for_these_energies": {"favours_the_defect": "most", "chemical_potentials_from_elements_at_0_K_eV": {"Ba": -1.2}, "in_equilibrium_with": ["the phases into which the crystal would decompose, in its place", "solid Ba₂Al₆O₁₁ (structure by analogy)", "solid Ba₇Al₆₄O₁₀₃ from the Materials Project", "solid BaAl₄ from the Materials Project"]}, "opposite_growth": {"chemical_potentials_from_elements_at_0_K_eV": {"Ba": -5.6}, "in_equilibrium_with": ["the phases into which the crystal would decompose, in its place", "O₂ gas at 1000 K and 1 bar", "solid Ba₂Al₆O₁₁ (structure by analogy)", "solid Ba₇Al₆₄O₁₀₃ from the Materials Project"], "adds_to_formation_energy_eV": 4.4}, "unpaired_electrons": {"+2": 0, "+1": 1}, "capture_of_a_carrier": {"charge_before": 1, "captures": "hole", "zero_phonon_line_eV": 5.27, "relaxation_energy_eV": 0.78, "mean_phonon_energy_meV": 58, "huang_rhys_factor": null, "classical_barrier_to_nonradiative_capture_eV": 6.51, "emission_peak_if_radiative_eV": 4.49, "emission_width_at_300_K_eV": 0.56}}, "structure": {"cell": {"a": 10.264, "b": 12.891, "c": 4.898}, "sites": [["Ba", "4c", 0.1664, 0.25, 0.2266], ["Al", "8d", 0.0922, 0.6319, 0.2937], ["Al", "8d", 0.1569, 0.0016, 0.7997], ["O", "4c", 0.3384, 0.25, 0.7082], ["O", "8d", 0.0693, 0.1162, 0.8024], ["O", "8d", 0.1097, 0.6134, 0.6454], ["O", "8d", 0.1899, 0.5312, 0.1453]], "relaxed_in": "r²SCAN", "starting_structure": "a calculated one from the Materials Project"}, "ground_state": {"method": "r²SCAN", "program": "our DFT code", "energy_above_hull_meV_per_atom": 40, "magnetic_order": "none"}, "notes_on_the_results": {"notes": ["Aligned by the mean electrostatic potential, HSE06's valence-band top lies 0.82 eV below r²SCAN's, and its conduction-band bottom 0.17 eV above r²SCAN's, whose gap is 5.05 eV with the supercell's settings. Unless it is said below, a deep level stays put while those edges move, so its depth changes by that edge's shift.", "The formation energies and levels are from single points in our DFT code with r²SCAN, at the same k-point, on the structures that VASP relaxed: the perfect cell's and the defect's at charges of +2 and +1. The elements' energies are our DFT code's too, as the chemical potentials are. The structures, the spins, the orbitals that decide which states count, the band masses and the relaxation that follows a capture are VASP's. So are r²SCAN's own gap and band edges above, and the energy by which the perfect crystal traps a carrier, which therefore compares only roughly with the energies here. Any other structure's energy is VASP's, plus the two codes' difference at the nearest of those charges.", "The level (+1/0) isn't given: a further electron may well be held like the one before it, but this method can't show how deeply. It isn't known whether the defect can turn negative.", "At a charge of +2, it has 4 O at 2.43 to 2.91 Å, and one Ba atom has moved 1.5 Å away from it. At a charge of +1, with one unpaired electron and 93% of the atoms' spin on three Ba, it has 6 O at 2.45 to 2.98 Å, and one Ba atom has moved 1.1 Å away from it.", "These energies put the crystal 40 meV per atom above its competing phases of other formulas, so it is taken as level with them, which narrows the chemical potentials' range or fixes them. From its element at 0 K, whatever else that would form, it costs 1.20 eV less.", "At a charge of +1 the defect can capture a hole from the valence-band top, which frees 5.27 eV. The atoms then move, by 12.1 amu^½ Å in mass-weighted distance, and give 0.78 eV to phonons, so the emission peaks at 4.49 eV. Of that relaxation, 0.34 eV is the correction for the cell's size, mostly for the ions' polarisation beyond it. The motion and its forces are only those within the cell. By the forces that set off that motion, the phonons' mean energy is 58 meV, and so the Huang–Rhys factor is 13. That makes the band 0.50 eV wide at half its height in the cold, and 0.56 eV at 300 K. The two states' parabolas cross 6.5 eV up, which is the classical barrier to capture without light. Any error in HSE06's gap passes into these energies. Stiff modes rule the phonons' mean energy, and far softer ones the atoms' motion, so that Huang–Rhys factor can't be trusted. The hole is taken from its band's edge, though by this method it first traps itself in this crystal, by 1.15 eV, which would lower the zero-phonon line by as much. In our tests in GaN, this method's emission peaks were 0.15 to 0.9 eV too low.", "At a charge of +2 and 0 at least one starting structure didn't settle, or rearranged the whole cell, and is left out.", "These further numbers aren't settled. A state at a charge of 0 isn't counted, since some of the charge is in a band. If it is counted, then by r²SCAN's own states, at +2, +1 and 0, (+1/0) lies 0.39 eV inside the conduction band. A carrier in a wide orbital is counted from its band edge there, and moves with it from r²SCAN to HSE06. The energy of so spread an electron depends on the cell. At its one k-point, the perfect crystal's lowest empty level lies 0.47 eV above the conduction-band bottom.", "These numbers aren't settled, and are only for information. With the Fermi level at the valence-band top, the formation energy came out at 5.76 eV or less at a charge of 0. A bound isn't a run's energy, but that of the next charge with a weakly bound carrier added.", "O₂ is taken as no richer than at 1000 K and 1 bar, and all else is at 0 K. With the Fermi level less than 2.75 eV above the valence-band top its energy is below zero, so it would form until it had pushed the Fermi level back.", "The remaining notes are on the crystal's structure and ground state.", "The crystal's relaxation began in space group Pmc2_1 with 48 atoms in the primitive cell, and ended within 0.03 Å of the higher symmetry of space group Pnma.", "Another structure of this formula, one built by analogy with a form of SrAl₄O₇, in space group C2/c, lies 24 meV per atom below the crystal."]}, "run_times": {"this_property": ["Our DFT code, r²SCAN single point, 4 runs: from 15 s (96 atoms, 1 k-point) to 2.5 min (97 atoms, 1 k-point, spin-polarised, charged cell) on 4 vCPUs (Intel Xeon), summing to 3.8 min.", "Our DFT code, r²SCAN single point (48 atoms, 72 k-points): 41 s on 16 vCPUs (Intel Xeon).", "Our DFT code, HSE06 single point with band energies (48 atoms, 8 k-points, bands at 1 k-point): 91 s on 32 vCPUs (AMD EPYC).", "Our DFT code, r²SCAN single point with band energies (48 atoms, 32 k-points, bands at 4 k-points): 15 s on 16 vCPUs (AMD EPYC).", "Our DFT code, r²SCAN DFPT Γ-point phonons, permittivity and Born charges with their ground state (48 atoms, 16 k-points, further k-points of its own for the field's response): 4.8 min on 16 vCPUs (Intel Xeon).", "pydefect, finite-size charge corrections, 9 runs: 2 to 3 s each on 4 vCPUs (Intel Xeon), summing to 19 s.", "Its runs, timed or not, include those on the perfect crystal, and any on an element, but not those behind its hull of competing phases."]}}